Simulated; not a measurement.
{"formula": "La2PtSn3", "space_group": "Cm", "property": "optical response and colour of a metal", "method": {"name": "r²SCAN", "program": "dft", "known_error": "In our tests on 21 metals, its reflectance near 633 nm missed the measured one by 4 percentage points in the median, but by 19 to 28 in copper, TiN and AuAl₂, and in an earlier test by 38 in VN."}, "notes": ["The spectrum is that of independent particles, without local fields or spin–orbit coupling. The free electrons' damping isn't calculated, but taken as 0.1 eV. The transitions between bands are smeared by 0.1 eV, and their lifetimes, which would smooth peaks and dips, are left out.", "A reflectance is a flat surface's at normal incidence, and the colour is that of its mirror reflection in daylight. They and ε are means over polarisations. The film is free-standing and has that mean ε, and the sunlight is AM1.5G. The sphere is far smaller than the wavelength, and a value for a range is a mean over photon energy.", "r²SCAN misplaces the f levels of La, so the transitions from or to them are unreliable.", "The lowest plasmon is taken as the first energy at which ε₁ rises through zero with an ε₂ under 2, or under 5 if that zero is sharp. The strongest peak of energy loss can lie far higher. Over 8 eV ε₁ often grazes zero, so the plasmon can be many eV wide, and another zero could have counted. Its energy hasn't been tested against measurement."], "structure": {"cell": {"a": 11.694, "b": 4.721, "c": 7.599, "beta": 130.41}, "sites": [["La", "2a", 0, 0, 0], ["La", "2a", 0.1257, 0, 0.6077], ["Pt", "2a", 0.3866, 0, 0.5759], ["Sn", "2a", 0.3912, 0, 0.2146], ["Sn", "2a", 0.6819, 0, 0.9478], ["Sn", "2a", 0.7465, 0, 0.4177]], "relaxed_in": "r²SCAN", "starting_structure": "a calculated one from the Alexandria database"}, "values": {"unscreened_plasma_energy_of_free_electrons_eV": 1.75, "least_unscreened_plasma_energy_over_polarisations_eV": 1.64, "polarisation_of_plasmon_and_onset": "in the direction in which the crystal conducts best", "lowest_plasmon_eV": 12.89, "interband_onset_eV": null, "reflectance_percent": {"450 nm": 51, "550 nm": 54, "633 nm": 56, "650 nm": 56}, "permittivity_at_633_nm": {"ε1": 0.1, "ε2": 24}, "interband_ε2": {"0.5 eV": 76, "0.75 eV": 52, "1 eV": 38, "1.25 eV": 30, "1.5 eV": 26, "2 eV": 23, "3 eV": 15, "5 eV": 9.1}, "colour_CIELAB": {"L*": 78, "a*": 1, "b*": 3, "C*": 3}, "sunlight_absorbed_by_an_opaque_piece_percent": 43, "daylight_through_a_10_nm_film_percent": 23, "width_of_hyperbolic_range_eV": 0.0, "absorption_of_a_small_sphere_in_water_um2_per_um3": {"400 to 700 nm": 14, "700 to 1350 nm": 4.8}, "mean_interband_ε2_from_800_to_2500_nm": 42}, "ground_state": {"method": "r²SCAN", "program": "dft", "energy_above_hull_meV_per_atom": 70, "magnetic_order": "none"}, "notes_on_the_results": {"notes": ["The free electrons' plasma energy is 1.75 eV (1.9 nearly perpendicular to the ab plane, 1.6 along b and 1.6 at 3° from a). The plasmon is given for light polarised in the direction in which the crystal conducts best. That polarisation's ε₁ first rises through zero at 0.15 eV, but with an ε₂ of 145 that is too damped to count as a plasmon. The lowest zero that is sharp, or has little loss, is the plasmon at 12.89 eV.", "For light polarised in the direction in which the crystal conducts best, the ε₂ of the transitions between bands is already over 1 at 0.3 eV, the lowest energy that is looked at, so no onset is given. A clear window, in which it stays under 1 just above the plasmon, is looked for only where the plasmon lies under 5 eV.", "At 633 nm, by axis, ε is −4.2 + 26i at 30° from a, 0.12 + 20i along b and 4.4 + 24i at 10° from c. Depending on the polarisation, the reflectance runs from 54 to 60%, a contrast of 6 points.", "The absorption of a small sphere of it in water has no strong, clear peak between 0.5 and 5 eV, but rises to 59 μm² per μm³ by 5 eV. The sphere's plasmon needs ε₁ near −3.5 and a small ε₂.", "From 1.68 eV to 3.11 eV, ε₁ is negative for one polarisation and positive for another, and that is the widest of several such stretches. But to count as hyperbolic it has to be larger in size than ε₂ in both, and no such range is 0.05 eV wide. Within that stretch it comes nearest at 2.60 eV, where ε is −4.3 + 16i nearly perpendicular to the bc plane and 2.9 + 16i along b."]}, "run_times": {"this_property": ["r²SCAN single point with independent-particle optics (6 atoms, 360 k-points, 116 bands, k·p interpolation between the k-points): 2.4 min on 4 vCPUs (AMD EPYC)."]}}